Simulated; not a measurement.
{"formula": "ZrTi2AuN", "space_group": "P4/mmm", "property": "magnetic ground state among collinear orders", "method": {"name": "r²SCAN", "program": "dft", "known_error": "On metals with no moment on V to Ni or in an f shell in our tests, it told rightly whether a magnet has a net moment or is an antiferromagnet in 4 of 7, gave moments to 7 of 18 that have no magnetic order, and made weak magnets' moments several times too large. Its competing phases and elements may have used any of our builds. Put on one zero, their energies agreed within 0.13 meV per atom in nine of ten, but about one magnetic run in fifty ended in another state."}, "notes": ["The moments are spins alone, and a site's is that within a sphere whose radius is about 0.4 of its atom's shortest bond.", "The values with spin–orbit coupling rest on a further run, with no atom moved and the spins started along c. All the others leave it out.", "r²SCAN can give a metal moments that are too large, or that the real one lacks, and can choose the wrong order."], "caution": "Some of these results are doubtful; see the notes after them.", "values": {"magnetic_order": "antiferromagnetic", "kind_of_order_is_decided_in_this_method": true, "net_moment_μB_per_formula_unit": 0.0, "site_moments_μB": {"Ti": [0.38, -0.38], "N": [0.03, -0.03]}, "with_spin_orbit": {"sizes_of_spin_moments_μB": {"Ti": 0.4}}, "without_it_on_the_same_k_points": {"sizes_of_spin_moments_μB": {"Ti": 0.39}}, "list_of_orders": [{"order": "the ground state's order (spins opposed in none of the Ti–Ti pairs at 2.92 Å, none of the bridged Ti–Ti pairs at 4.13 Å and all of the Ti–Ti pairs at 4.46 Å)", "energy_meV_per_magnetic_atom": -6.5}, {"order": "parallel spins", "energy_meV_per_magnetic_atom": 0}, {"order": "spins opposed in 1/4 of the Ti–Ti pairs at 2.92 Å, half of the bridged Ti–Ti pairs at 4.13 Å and all of the Ti–Ti pairs at 4.46 Å", "energy_meV_per_magnetic_atom": 15.8}, {"order": "spins opposed in half of the Ti–Ti pairs at 2.92 Å, all of the bridged Ti–Ti pairs at 4.13 Å and all of the Ti–Ti pairs at 4.46 Å", "energy_meV_per_magnetic_atom": 23}]}, "structure": {"cell": {"a": 4.128, "c": 4.468}, "sites": [["Zr", "1a", 0, 0, 0], ["Ti", "2e", 0, 0.5, 0.5], ["Au", "1c", 0.5, 0.5, 0], ["N", "1b", 0, 0, 0.5]], "relaxed_in": "r²SCAN", "starting_structure": "a calculated one from the Alexandria database"}, "ground_state": {"method": "r²SCAN", "program": "dft", "energy_above_hull_meV_per_atom": 26}, "notes_on_the_results": {"notes": ["By their coarse meshes of k-points, the list's energies can be several meV off.", "Spins are parallel out to 4.13 Å, and opposed in all of the Ti–Ti pairs at 4.47 Å and in all at 5.34 Å. The spins form alternating (001) layers, 4.5 Å apart. The pairs that N bridges at over 140° are Ti–N–Ti at 4.13 Å (180°), all parallel.", "This is the lowest state found from eight collinear starts. The list's distances and energies, per Ti, are from rougher runs with fewer k-points, on the structure relaxed from parallel spins. With the two compared states relaxed and with the full k-points, this state lies 9.2 meV per Ti below parallel spins. The list leaves out further states, from +28 up."]}}